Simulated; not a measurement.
{"formula": "LiBa2CuH6", "space_group": "Fm-3m", "property": "electric field gradients and quadrupole couplings", "method": {"name": "r²SCAN", "program": "dft", "known_error": "In our tests on 74 crystals, 83 quadrupole couplings of various elements lay typically 10% from the measured ones, and within 25% four times in five, though small ones can be far off."}, "notes": ["The gradients are for atoms at rest. Vzz is the tensor's principal value of largest size. A coupling is the size of eQVzz/h, for the isotope's tabulated quadrupole moment Q (Stone, IAEA, INDC(NDS)-0833, 2021).", "Our tests had no ²H.", "The remaining notes are on the crystal's structure and ground state.", "The gap in r²SCAN is typically 20 to 30% too narrow, by our tests."], "values": {"sites": {"Li": {"Vzz_1e21_V_per_m2": 0.0}, "Ba": {"Vzz_1e21_V_per_m2": 0.0}, "Cu": {"Vzz_1e21_V_per_m2": 0.0}, "H": {"Vzz_1e21_V_per_m2": 0.137, "asymmetry": 0.0, "Vzz_axis": "along ⟨100⟩ (along its bonds to Cu and Li)", "isotope": "2H", "quadrupole_coupling_size_MHz": 0.0094, "highest_NQR_line_MHz": 0.0071}}}, "structure": {"cell": {"a": 7.926}, "sites": [["Li", "4a", 0, 0, 0], ["Ba", "8c", 0.25, 0.25, 0.25], ["Cu", "4b", 0.5, 0.5, 0.5], ["H", "24e", 0.2635, 0, 0]], "relaxed_in": "r²SCAN", "starting_structure": "a calculated one from the Alexandria database"}, "ground_state": {"method": "r²SCAN", "program": "dft", "energy_above_hull_meV_per_atom": 38, "magnetic_order": "none"}, "notes_on_the_results": {"notes": ["Among the atoms of H, Vzz lies along 3 different directions."]}, "run_times": {"this_property": ["r²SCAN single point with electric field gradients (10 atoms, 7×7×7 k-mesh): 8 s on 4 vCPUs (Intel Xeon)."]}}